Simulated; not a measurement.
{"formula": "TaMoMn4", "space_group": "F-43m", "property": "plasma frequency and Fermi velocity", "method": {"name": "r²SCAN", "program": "The DFT code and BoltzTraP2 26.3.1", "known_error": "In our tests on 28 metals, its plasma frequencies missed the measured ones by 13% in the median and were mostly too high, most of all in the magnets Fe and FeSn, at 1.7 and 2.6 times the measured."}, "notes": ["BoltzTraP2 interpolated the bands from 203 irreducible k-points. The sums over the Fermi surface are at 300 K, without spin–orbit coupling, averaged over magnetic domains. The plasma frequency is Drude's, unscreened. All electrons are taken to have one mean free path λ, which isn't calculated. Correlations that make electrons heavier are left out.", "These are the figures of the magnetic order that is given, and can change much with that order.", "The remaining notes are on the crystal's structure and ground state.", "r²SCAN can give a metal moments that are too large, or that the real one lacks, and can choose the wrong order."], "caution": "The crystal's structure or ground state is in some doubt; see the notes after the results.", "structure": {"cell": {"a": 6.964}, "sites": [["Ta", "4a", 0, 0, 0], ["Mo", "4c", 0.25, 0.25, 0.25], ["Mn", "16e", 0.6251, 0.6251, 0.6251]], "relaxed_in": "r²SCAN", "starting_structure": "a calculated one from the Alexandria database"}, "values": {"plasma_frequency_eV": 1.7, "rms_fermi_velocity_1e5_m_per_s": 1.22, "resistivity_times_mean_free_path_1e-16_ohm_m2": 22.6}, "ground_state": {"method": "r²SCAN", "program": "dft", "energy_above_hull_meV_per_atom": 110, "magnetic_order": "antiferromagnetic"}, "notes_on_the_results": {"notes": ["On their own k-mesh, these sums have 1.04 states per eV and atom at the Fermi level.", "The remaining notes are on the crystal's structure and ground state.", "In its magnetic order, a distortion strains the crystal by up to 0.3% and shifts atoms by up to 0.06 Å, which is averaged out in the structure that is given."]}, "run_times": {"this_property": ["r²SCAN single point with band energies, 3 runs (12 atoms, 500 k-points, spin-polarised): from 39 s (bands at 93 k-points) to 96 s (bands at 203 k-points) on 16 vCPUs (Intel Xeon), summing to 3.4 min.", "BoltzTraP2, band interpolation and Boltzmann transport, 2 runs (12 atoms, 18 bands): 6 s (93 irreducible k-points) and 6 s (203 irreducible k-points) on 4 vCPUs (AMD EPYC).", "Together these used 55 vCPU-minutes."]}}